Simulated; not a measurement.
{"formula": "SrZrO3", "space_group": "I4/mcm", "property": "point defect", "of": {"defect": "Cl on O's site", "site": ["O", "4a", 0, 0, 0.25]}, "method": {"name": "r²SCAN supercell at one k-point, searched from several starting structures in PBEsol, corrected for its size, and set against HSE06's band edges", "program": "VASP 6.6.1, with our DFT code for the band edges and the permittivity, and pydefect 0.10.1 for the correction", "known_error": "Twenty donors' levels were 0.15 eV from measured ones on average, but the seven deeper than 0.1 eV were 0.4 off and the worst 1.4; formation energies were 0.5 eV off for Schottky and Frenkel pairs, nearly all in halides, and a like calculation of neutral oxygen vacancies was 0.8 eV off."}, "notes": ["The remaining notes are on the crystal's structure and ground state.", "A real form can lie above another if it is made at high pressure or temperature. DFT can also misrank two forms, as r²SCAN puts rutile above anatase, and hcp Co above bcc.", "The gap in r²SCAN is typically 20 to 30% too narrow, by our tests."], "caution": "Some of these results are doubtful; see the notes after them.", "structure": {"cell": {"a": 5.771, "c": 8.358}, "sites": [["Sr", "4b", 0, 0.5, 0.25], ["Zr", "4c", 0, 0, 0], ["O", "4a", 0, 0, 0.25], ["O", "8h", 0.192, 0.692, 0]], "relaxed_in": "r²SCAN", "starting_structure": "a calculated one from the Materials Project"}, "values": {"stable_charges": null, "transition_levels": null, "formation_energy_with_fermi_level_at_valence_band_top_eV": null, "formation_energy_with_fermi_level_in_mid_gap_eV": null}, "ground_state": {"method": "r²SCAN", "program": "our DFT code", "energy_above_hull_meV_per_atom": 10, "magnetic_order": "none"}, "notes_on_the_results": {"notes": ["The perfect crystal gains by a distortion that a defect or a carrier set off in another calculation, so it is probably unstable at 0 K, and these numbers are for the undistorted form.", "Charges from +1 to −1 were calculated, in a supercell of 60 atoms whose images lie 10.0 Å apart. There, at one mean-value k-point, away from Γ, VASP relaxed seven defect structures with PBEsol, and then, with r²SCAN, the best at each charge that the defect held. A relaxation stops, often at its first step in the second functional, once it is predicted to gain under 4 meV more in the first or 8 meV in the second, and that gain is counted. One that runs out of steps may have up to 50 meV left. The size correction (after Kumagai and Oba) uses a static permittivity of 30 to 52 by axis. Of two sites it is on the one that is lowest at a charge of +1, by 0.10 eV in PBEsol. Its other charges were started only there, and on another site its levels may differ.", "The band edges are HSE06's, by our DFT code, 5.2 eV apart. Aligned by the mean electrostatic potential, HSE06's valence-band top lies 0.71 eV below r²SCAN's, and its conduction-band bottom 0.29 eV above r²SCAN's, whose gap is 4.22 eV with the supercell's settings. Unless it is said below, a deep level stays put while those edges move, so its depth changes by that edge's shift.", "The defect's levels aren't settled, since at a charge of +1 the whole cell rearranged. Started from the same rearrangement, the perfect supercell gains nothing that matters in PBEsol, so the rearrangement is the defect's own, and reaches too far for this cell.", "These further numbers aren't settled. A state at a charge of +1 isn't counted, since the whole cell rearranged. r²SCAN has only that state, and so no level. The formation energy in mid-gap is then 0.31 eV, under the conditions of growth that favour the defect most.", "The remaining notes are on the crystal's structure and ground state.", "The crystal lies 10 meV per atom above another structure of this formula, a measured one (COD 1528398) in space group Pnma."]}, "run_times": {"this_property": ["Our DFT code, r²SCAN single point (10 atoms, 75 k-points): 4 s on 4 vCPUs (AMD EPYC).", "Our DFT code, HSE06 single point with band energies (10 atoms, 75 k-points, bands at 3 k-points): 31 s on 16 vCPUs (AMD EPYC).", "Our DFT code, r²SCAN single point with band energies (10 atoms, 5×5×5 k-mesh, bands at 4 k-points): 5 s on 4 vCPUs (AMD EPYC).", "Our DFT code, r²SCAN DFPT Γ-point phonons, permittivity and Born charges with their ground state (10 atoms, 75 k-points, further k-points of its own for the field's response): 15 s on 16 vCPUs (AMD EPYC).", "pydefect, finite-size charge corrections, 6 runs: 1 to 2 s each on 4 vCPUs (AMD EPYC), summing to 11 s.", "Its runs, timed or not, include those on the perfect crystal, and any on an element, but not those behind its hull of competing phases."]}}